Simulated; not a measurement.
{"formula": "V4Co2Si5", "space_group": "Ibam", "property": "electric field gradients and quadrupole couplings", "method": {"name": "r²SCAN", "program": "dft", "known_error": "In our tests on 74 crystals, none a known magnet or with a U, 83 quadrupole couplings lay typically 10% from the measured ones, but small ones can be far off, and in four salts with nearly degenerate d orbitals Fe's Mössbauer splittings were mostly 1.6 to 3 times too large."}, "notes": ["The gradients are for atoms at rest. Vzz is the tensor's principal value of largest size. A coupling is the size of eQVzz/h, for the isotope's tabulated quadrupole moment Q (Stone, IAEA, INDC(NDS)-0833, 2021). A site's number counts its element's sites in the structure's order.", "The gradients are those of the magnetic state, whose order, uneven filling of the orbitals or slight distortion can give a site a gradient or an asymmetry that the structure's symmetry forbids. Where it makes a site's atoms differ, the largest is given. An NQR line leaves out the hyperfine field of that order, which would split it.", "The remaining notes are on the crystal's structure and ground state.", "r²SCAN puts the magnetic metals Cr, Fe and Co too low in energy beside many of their compounds, so one that has been made can seem unstable, most of all where that element is among its competing phases.", "r²SCAN can give a metal moments that are too large, or that the real one lacks, and can choose the wrong order."], "caution": "Some of these results are doubtful; see the notes after them.", "values": {"sites": {"V1": {"Vzz_1e21_V_per_m2": 0.29, "asymmetry": 0.92, "Vzz_axis": "along a", "isotope": "51V", "quadrupole_coupling_size_MHz": 0.36, "highest_NQR_line_MHz": 0.07}, "V2": {"Vzz_1e21_V_per_m2": -5.93, "asymmetry": 0.02, "Vzz_axis": "at 24° to its shortest bond (to Si)", "isotope": "51V", "quadrupole_coupling_size_MHz": 7.46, "highest_NQR_line_MHz": 1.6}, "Co": {"Vzz_1e21_V_per_m2": -4.21, "asymmetry": 0.09, "isotope": "59Co", "quadrupole_coupling_size_MHz": 42.7, "highest_NQR_line_MHz": 9.15}, "Si1": {"Vzz_1e21_V_per_m2": -3.11, "asymmetry": 0.96}, "Si2": {"Vzz_1e21_V_per_m2": -4.11, "asymmetry": 0.59}, "Si3": {"Vzz_1e21_V_per_m2": 3.49, "asymmetry": 0.93}}}, "structure": {"cell": {"a": 7.451, "b": 15.077, "c": 4.747}, "sites": [["V", "8j", 0.1081, 0.1398, 0], ["V", "8j", 0.2458, 0.4378, 0], ["Co", "8g", 0, 0.3033, 0.25], ["Si", "4a", 0, 0, 0.25], ["Si", "8j", 0.0806, 0.5717, 0], ["Si", "8j", 0.2069, 0.7822, 0]], "relaxed_in": "r²SCAN", "starting_structure": "a calculated one from the Alexandria database"}, "ground_state": {"method": "r²SCAN", "program": "dft", "energy_above_hull_meV_per_atom": 66, "magnetic_order": "antiferromagnetic"}, "notes_on_the_results": {"notes": ["By Löwdin's projections, V1's d orbitals hold 4.06 electrons, and dxy + dx²−y² − (dxz + dyz)/2 − dz² is −0.06, with z along the axis of Vzz; V2's d orbitals hold 4.20 electrons, and dxy + dx²−y² − (dxz + dyz)/2 − dz² is −0.26, with z along the axis of Vzz. These counts move charge from anions to cations, so they compare only between sites with like neighbours, and to about 0.03 electron. A positive imbalance makes Vzz more positive, but uneven p orbitals, which aren't counted, often outweigh it.", "At Co, Si1, Si2 and Si3, a coarser mesh of k-points may change the gradient by up to a quarter, or by 0.04 × 10²¹ V/m² where it is small.", "Where the asymmetry is near 1, Vzz's sign and axis say little."]}, "run_times": {"this_property": ["r²SCAN single point with electric field gradients, 2 runs (44 atoms, spin-polarised): 70 s (96 k-points) and 2.1 min (216 k-points) on 16 vCPUs (Intel Xeon).", "r²SCAN single point (44 atoms, 216 k-points, spin-polarised): 6.3 min on 16 vCPUs (Intel Xeon).", "Together these used 2.6 vCPU-hours."]}}